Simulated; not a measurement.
{"formula": "Ti2Nb2In", "space_group": "C2/m", "property": "Bader charges", "method": {"name": "r²SCAN, with Bader's analysis of the density", "program": "our DFT code", "known_error": "In our tests on over 100 crystals, our DFT code's and VASP's mean charges of an element differed by 0.01 e in the median, and by about 0.3 e at most, in perchlorates, where our DFT code's match a calculation with all the electrons."}, "notes": ["A Bader charge is not an oxidation state: in a salt it's usually smaller, and in an alloy it also counts how the atoms share the space.", "Our own script averages the atoms' charges, and gives any maximum of the density on a bond between two like atoms of a non-metal or metalloid to those atoms.", "Electrons between the atoms, as in an electride, count as an atom's unless the density has a maximum there.", "The remaining notes are on the crystal's structure and ground state.", "r²SCAN can give a metal moments that are too large, or that the real one lacks, and can choose the wrong order."], "values": {"mean_charges_e": {"Ti": 0.81, "Nb": -0.3, "In": -1.02}, "mean_basin_volumes_Å3": {"Ti": 13.6, "Nb": 20.2, "In": 24.8}}, "structure": {"cell": {"a": 13.995, "b": 4.613, "c": 2.887, "beta": 97.05}, "sites": [["Ti", "4i", 0.3963, 0, 0.5369], ["Nb", "4i", 0.2066, 0, 0.8351], ["In", "2a", 0, 0, 0]], "relaxed_in": "r²SCAN", "starting_structure": "a calculated one from the Alexandria database"}, "ground_state": {"method": "r²SCAN", "program": "our DFT code", "energy_above_hull_meV_per_atom": 66, "magnetic_order": "ferromagnetic"}, "run_times": {"this_property": ["Our DFT code, r²SCAN single point with Bader charges (5 atoms, 1,152 k-points, spin-polarised): 41 s on 16 vCPUs (Intel Xeon)."]}}